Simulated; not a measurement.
{"material": "amorphous Si₇₅B₁₃Al₁₂ oxynitride with 16% N", "family": "silicate glasses and oxynitrides", "design": {"base": "Si", "second": "Al", "second_percent": 12, "third": "B", "third_percent": 13, "fourth": null, "fourth_percent": 0, "nitrogen": 16}, "nominal_atomic_percent": {"Al": 4.39, "B": 4.75, "N": 10.15, "O": 53.3, "Si": 27.41}, "method": "One cell of this glass, which learned potentials quenched from the melt and DFT then relaxed. One cell's values scatter about the glass's. Springs kept the hot anions from pairing. So fast a quench leaves more disorder than a real glass has, and the composition may really crystallise or unmix. VASP then calculated the cells in r²SCAN+rVV10 at one k-point, without spin. A cell counts as relaxed if no force is over 0.15 eV/Å. A learned potential proposes how the ions follow a strain or a field, and directions in which it slides are pinned. That can leave one cell's modulus a fifth too high. The moduli are Voigt's averages, an upper bound. Neighbours are counted within 1.32 times the cation's usual distance to its three nearest anions, and their means are over the cations. The mean bond length averages each kind of bond's median. The formation energy is from the elements' crystals and molecules, whose runs had their own cutoff and k-meshes, with no correction. The electrons' responses are plain r²SCAN's. The spectrum is of independent electrons on a finer mesh, with the empty bands raised by HSE06's shift. Tauc's line is fitted where α is 30,000 to 200,000 per cm, and no gap is given where it ends well below the cells' lowest transitions. The index is at 633 nm, from ε∞ in a finite field, with that spectrum's dispersion.", "check_against_measurements": {"summary": "Against measurements on dense films and bulk glasses of oxides and oxynitrides, this method's mean error, and its root-mean-square error in a change, were: density 1% low and 5% (45 cases); Young's modulus 18% low and 21% (29 cases); index 1% high and 3% (34 cases); dielectric constant κ 3% low and 37% (76 cases); Tauc gap 13% low and 23% (31 cases, and 1 with no value). Over amorphous materials of all sorts, they were 1% high and 2% for 50 bond lengths, and 1% high and 13% for 53 coordination numbers. No formation energy or thermal conductivity was compared.", "properties": {"density": {"bar": "met", "least_change_taken_as_resolved": "12%"}, "Young's modulus": {"bar": "missed, with an error in a change of 21% (23% among films), against a bar of 11% and 64% for predicting no change", "least_change_taken_as_resolved": "26%"}, "refractive index": {"bar": "missed, with an error in a change of 4.1% among films, against a bar of 3.5% and 19% for predicting no change", "least_change_taken_as_resolved": "7%"}, "dielectric constant κ": {"bar": "missed, with an error in a change of 37% (45% among films), against a bar of 15% and 90% for predicting no change", "least_change_taken_as_resolved": "57%"}, "Tauc gap": {"bar": "missed, with an error in a change of 23%, against a bar of 9% and 39% for predicting no change", "least_change_taken_as_resolved": "26%"}, "mean bond length": {"bar": "missed, with an error in a change of 2.7% among films, against a bar of 2% and 22% for predicting no change", "least_change_taken_as_resolved": "4%"}, "mean coordination number": {"bar": "missed, with an error in a change of 13% (15% among films), against a bar of 10% and 69% for predicting no change", "least_change_taken_as_resolved": "17%"}}}, "caution": "Some of these results are doubtful; see the notes after them.", "atoms_in_the_cell": {"Al": 4, "B": 4, "N": 10, "O": 53, "Si": 28}, "density_g_per_cm3": 2.334, "youngs_modulus_gpa": 89.893, "mean_coordination": 3.917, "mean_bond_length_angstrom": 1.637, "formation_energy_ev_per_atom": -2.568, "static_dielectric_constant": 4.684, "refractive_index": 1.55, "tauc_gap_ev": 6.149, "bulk_modulus_gpa": 57.408, "shear_modulus_gpa": 36.276, "electronic_dielectric_constant": 2.368, "hse06_gap_between_levels_at_gamma_ev": 4.928, "failures": [], "structure_from_the_learned_potential": {"cubic_cell_side_angstrom": 11.123, "positions_angstrom": {"Al": [[4.523, 3.347, 2.746], [10.167, 1.543, 8.051], [6.17, 4.517, 0.528], [8.366, 6.852, 2.142]], "B": [[0.536, 8.793, 10.711], [1.572, 3.813, 10.873], [2.8, 9.421, 6.861], [2.671, 7.688, 3.037]], "N": [[8.755, 6.661, 9.101], [4.153, 9.674, 6.464], [10.892, 9.841, 0.291], [10.115, 7.873, 4.862], [9.479, 3.102, 8.743], [2.181, 9.871, 8.152], [2.229, 8.406, 6.063], [3.471, 4.79, 2.469], [0.802, 1.347, 7.456], [5.675, 3.032, 1.397]], "O": [[10.91, 7.57, 7.343], [7.895, 6.452, 3.922], [5.108, 5.851, 0.515], [6.319, 7.077, 8.099], [6.627, 10.254, 7.617], [0.714, 3.204, 9.983], [7.502, 3.895, 10.491], [7.258, 4.646, 7.969], [8.762, 9.108, 6.858], [3.395, 0.404, 3.998], [10.002, 4.718, 10.936], [8.941, 2.839, 1.378], [5.43, 0.725, 5.792], [2.715, 4.38, 10.435], [10.924, 7.926, 9.972], [10.038, 7.205, 2.268], [1.669, 0.114, 1.878], [3.028, 1.929, 6.005], [8.645, 9.844, 9.381], [2.757, 2.434, 2.523], [1.31, 5.869, 5.917], [10.071, 5.158, 4.911], [4.602, 3.007, 9.44], [6.884, 2.132, 8.588], [5.825, 8.205, 4.879], [5.794, 0.987, 10.636], [8.292, 6.424, 6.424], [4.3, 5.442, 8.626], [8.87, 0.573, 7.459], [1.904, 8.762, 10.594], [1.956, 7.098, 8.408], [1.026, 4.357, 3.603], [0.013, 10.07, 6.559], [9.134, 0.761, 10.866], [0.713, 3.386, 5.956], [7.162, 8.106, 2.337], [5.422, 6.308, 3.053], [4.875, 2.669, 4.257], [1.345, 7.44, 3.298], [2.502, 3.585, 7.882], [10.871, 11.066, 9.077], [4.135, 8.104, 9.018], [3.193, 7.347, 1.795], [4.28, 6.926, 6.49], [7.861, 5.318, 1.314], [1.183, 3.878, 1.053], [11.11, 9.585, 3.02], [3.577, 8.169, 3.913], [4.427, 0.634, 1.66], [0.018, 5.445, 8.761], [7.27, 0.815, 1.644], [4.662, 0.628, 8.273], [10.063, 0.595, 2.092]], "Si": [[5.8, 1.375, 1.085], [3.024, 0.788, 2.479], [9.816, 10.549, 10.247], [3.5, 4.12, 9.02], [8.208, 10.284, 7.839], [7.803, 3.423, 8.831], [2.034, 3.975, 2.416], [7.693, 6.249, 7.939], [0.831, 10.823, 7.79], [1.802, 2.544, 6.836], [5.455, 1.656, 9.216], [10.222, 8.767, 6.317], [4.206, 1.438, 5.016], [5.243, 10.834, 7.043], [9.099, 6.449, 5.071], [10.59, 4.129, 9.516], [4.16, 8.231, 5.454], [1.464, 7.168, 6.848], [8.715, 4.168, 0.528], [8.801, 1.217, 1.273], [10.33, 6.878, 8.883], [2.561, 8.472, 9.121], [10.953, 8.01, 3.338], [4.277, 6.14, 1.877], [6.427, 7.433, 3.623], [0.509, 4.72, 5.094], [0.131, 10.626, 1.808], [4.735, 6.89, 8.053]]}}, "structure_relaxed_by_dft": {"cubic_cell_side_angstrom": 11.106, "positions_angstrom": {"Al": [[4.518, 3.357, 2.741], [10.143, 1.531, 8.037], [6.168, 4.52, 0.522], [8.347, 6.851, 2.122]], "B": [[0.538, 8.778, 10.7], [1.556, 3.798, 10.861], [2.79, 9.412, 6.842], [2.665, 7.682, 3.021]], "N": [[8.752, 6.628, 9.079], [4.141, 9.662, 6.451], [10.875, 9.825, 0.295], [10.101, 7.86, 4.848], [9.458, 3.101, 8.713], [2.178, 9.851, 8.143], [2.232, 8.389, 6.044], [3.454, 4.796, 2.458], [0.8, 1.347, 7.464], [5.674, 3.04, 1.399]], "O": [[10.897, 7.559, 7.327], [7.882, 6.442, 3.904], [5.095, 5.843, 0.492], [6.316, 7.073, 8.088], [6.608, 10.215, 7.607], [0.701, 3.179, 9.97], [7.492, 3.886, 10.464], [7.227, 4.638, 7.946], [8.755, 9.08, 6.859], [3.393, 0.406, 4.005], [9.994, 4.724, 10.903], [8.938, 2.847, 1.374], [5.426, 0.734, 5.799], [2.697, 4.376, 10.423], [10.917, 7.913, 9.949], [10.022, 7.193, 2.252], [1.678, 0.111, 1.874], [3.024, 1.931, 6.011], [8.617, 9.815, 9.379], [2.763, 2.434, 2.522], [1.306, 5.858, 5.909], [10.051, 5.148, 4.897], [4.585, 2.996, 9.436], [6.862, 2.124, 8.564], [5.812, 8.191, 4.87], [5.804, 0.987, 10.63], [8.272, 6.42, 6.407], [4.296, 5.435, 8.617], [8.847, 0.56, 7.455], [1.911, 8.748, 10.591], [1.965, 7.092, 8.393], [1.026, 4.332, 3.611], [0.021, 10.057, 6.548], [9.119, 0.766, 10.854], [0.696, 3.38, 5.967], [7.143, 8.103, 2.323], [5.412, 6.295, 3.034], [4.861, 2.675, 4.251], [1.343, 7.414, 3.284], [2.492, 3.593, 7.875], [10.84, 11.039, 9.066], [4.141, 8.092, 9.014], [3.189, 7.351, 1.774], [4.28, 6.909, 6.478], [7.844, 5.319, 1.296], [1.165, 3.86, 1.058], [0.001, 9.569, 3.016], [3.572, 8.173, 3.894], [4.436, 0.638, 1.668], [0.04, 5.432, 8.736], [7.272, 0.817, 1.667], [4.647, 0.609, 8.278], [10.061, 0.606, 2.099]], "Si": [[5.807, 1.383, 1.096], [3.028, 0.788, 2.481], [9.789, 10.526, 10.241], [3.493, 4.118, 9.016], [8.188, 10.253, 7.836], [7.783, 3.416, 8.804], [2.027, 3.967, 2.414], [7.68, 6.235, 7.922], [0.83, 10.806, 7.79], [1.793, 2.541, 6.841], [5.444, 1.648, 9.212], [10.211, 8.757, 6.3], [4.201, 1.445, 5.019], [5.231, 10.812, 7.039], [9.08, 6.441, 5.057], [10.575, 4.118, 9.486], [4.141, 8.219, 5.443], [1.464, 7.155, 6.837], [8.71, 4.17, 0.516], [8.798, 1.225, 1.281], [10.324, 6.861, 8.867], [2.569, 8.465, 9.119], [10.938, 7.994, 3.325], [4.264, 6.135, 1.855], [6.41, 7.425, 3.609], [0.504, 4.705, 5.093], [0.139, 10.615, 1.807], [4.734, 6.88, 8.042]]}}, "notes_on_the_results": {"known_limit": "Over the 6 cells of amorphous Si₇₅B₁₃Al₁₂ oxynitride with 16% N, 2 of the 28 B atoms have only two neighbours. The learned potential's fast quench often leaves such atoms, so boron's coordination here, and the properties that depend on it, needn't be a real glass's."}, "run_times": ["melt and quench on the learned potential PET-MAD-S 1.6 (with VASP's single points, to correct its pressure), 6 runs (99 to 101 atoms): 3,178 to 6,592 s each on 4 vCPUs (AMD EPYC, Intel Xeon).", "r²SCAN+rVV10 relaxation in VASP, 6 runs (99 to 101 atoms): 272 to 423 s each on 16 vCPUs (AMD EPYC, Intel Xeon).", "r²SCAN response to a field in VASP, 4 runs (99 to 101 atoms): 1,083 to 1,813 s each on 16 vCPUs (AMD EPYC).", "r²SCAN response to a field in VASP (again, by damped steps, as the Born charges had missed their sum rule), 3 runs (99 to 101 atoms): 1,063 to 1,658 s each on 16 vCPUs (AMD EPYC, Intel Xeon).", "r²SCAN+rVV10 force constants in VASP, 4 runs (99 to 101 atoms): 522 to 909 s each on 16 vCPUs (AMD EPYC, Intel Xeon).", "r²SCAN+rVV10 elastic constants in VASP, 6 runs (99 to 101 atoms): 687 to 1,171 s each on 16 vCPUs (AMD EPYC, Intel Xeon).", "HSE06 levels in VASP, 4 runs (99 to 101 atoms): 132 to 176 s each on 16 vCPUs (AMD EPYC, Intel Xeon).", "r²SCAN optical spectrum in VASP, 4 runs (99 to 101 atoms): 367 to 577 s each on 16 vCPUs (AMD EPYC, Intel Xeon)."]}